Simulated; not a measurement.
{"step": "SiC* → C* + Si*", "face": "Rh(111)", "about": "Part of a survey of atoms and small clusters of C, B, Si and P, some with N or O, which a precursor or co-reactant might leave in the thermal atomic layer deposition of Rh on itself. The slab was cut from the crystal at rev-vdW-DF2's lattice (a = 3.811 Å), and is 6.6 Å thick, with its lowest 50% of atoms held. In rev-vdW-DF2's tests of this slab with Cl, CO and an adatom, a finer k-mesh than the energies' moved an energy of adsorption by up to 0.01 eV (0.6%), a wider cell (where the site was the same) by 0.04 eV (2.1%), and more held layers by 0.06 eV (3.0%), where the percentages are of those energies' mean size. The clean slab has no moment in rev-vdW-DF2, but r²SCAN+rVV10 has a magnetic state that is 3 meV an atom lower, which isn't used.", "method": "Plane-wave PAW DFT in our DFT code. rev-vdW-DF2 made the structures and vibrations, from starts that learned potentials proposed, and r²SCAN+rVV10, optB88-vdW and RPBE are single points on those structures. optB88-vdW is close kin to rev-vdW-DF2, so their agreement shows little, and RPBE has no dispersion, so it binds large fragments too weakly. A star marks what is adsorbed. Each fragment is alone in its cell on a clean face, where a film that grows is crowded and rough. Energies are electronic, with no zero-point energy unless they say so. The slab is Rh64, with its lowest 32 atoms held, in a cell of 1.01 nm² by 22.5 Å, with a dipole correction. Its k-mesh is 2×2 shifted for structures and 3×3 shifted for energies, which are extrapolated from a Gaussian smearing of 0.2 eV. Each energy had a search for lower electronic states. rev-vdW-DF2's also tested for a magnet, and the other methods have spin only where it found one. Wavenumbers are with the slab held still, so by the reduced mass the stretch of a bond to one of its atoms is too low, by up to about half where that atom is much the lighter. Reactants and products are each at their lowest found, and apart, from runs that aren't among those timed here. Atoms count as bonded within 1.22 times the sum of their covalent radii plus 0.1 Å, and hollows of different stacking aren't told apart.", "search": "The learned potential PET-MAD began 18 scans and 40 guesses with the bonds half made, and refined the lowest, which it also tried at 24 other places. Another learned potential climbed from 32 copies of the lowest tops. DFT tried 2 of the lowest paths, and a lower one may exist. Moves between sites and conformers are taken to be faster than the step. One calculator jumped between all these structures, which is the likely cause of any warning on its trajectory's energy.", "known_errors": ["Against 15 barriers of small molecules on Ru, Rh, Ir and NiAl, derived from measurements (three are those of functionals that match molecular beams, one of them RPBE), the mean absolute error was 0.41 eV (46% of the mean size) in rev-vdW-DF2, 0.50 (55%) in r²SCAN+rVV10, 0.35 (39%) in optB88-vdW and 0.16 (18%) in RPBE. On average rev-vdW-DF2 put the 7 from the gas 0.56 eV (77%) too low, the 5 splittings on the surface 0.29 eV (31%) too low and the 3 recombinations 0.28 eV (22%) too high. In rev-vdW-DF2, 29 differences between them of over 0.2 eV (0.87 on average) were 58% off, and 86% had the right sign. So rev-vdW-DF2 missed our pass mark (0.2 eV and 25%, with differences under 50% off and 85% right in sign). RPBE met it. Trends between faces are barely tested. No measured case had a halogen, a precursor or a large ligand, or was on Mo or a silicide.", "No measured case had B, Si, P, a bare cluster or a C–C scission, and the error in an energy of formation grows with each atom.", "A random 162 steps were searched again on PET-MAD alone, about three times as hard and from another seed. In rev-vdW-DF2 its top was over 0.1 eV lower (about 14% of a typical barrier) in 24, and that much higher in 11. Only 10 of the lower ones were converged saddles that lead to the products, and those were at most 0.5 eV lower.", "As a test of the program alone, VASP made r²SCAN+rVV10 single points on the same structures for 1099 steps of smaller fragments without spin. Its barriers differed from our DFT code's by a mean 0.004 eV (0.6% of their mean size), and by at most 0.03."], "outcome": "The top is a saddle that was converged on DFT's forces, with a negative curvature along its mode. DFT relaxations from its two sides gave the structures before and after it. Those could stop at 0.05 eV/Å, so either may be a shelf and no true minimum.", "top_above_the_reactants_eV": {"rev-vdW-DF2": 0.2, "r²SCAN+rVV10": 0.22, "optB88-vdW": 0.2, "RPBE": 0.22, "range": "0.02 eV, 10% of their mean size (0.02 eV without RPBE)"}, "reaction_energy_eV": {"rev-vdW-DF2": -0.47, "r²SCAN+rVV10": -0.6, "optB88-vdW": -0.46, "RPBE": -0.39, "range": "0.21 eV, 44% of their mean size (0.14 eV without RPBE)", "signs": "agree"}, "rates": {"about": "By transition-state theory, at kT/h over the highest in free energy of the top and the two sides, with no tunnelling, diffusion or count of equivalent paths. Where two fragments meet, a constant is per site, and is to be multiplied by both coverages. The adsorbate's atoms vibrate harmonically on a rigid slab, with imaginary modes and those under 50 cm⁻¹ raised to that, which understates the entropy of what is loosely bound.", "°C": [200, 300, 400], "forward": {"rev-vdW-DF2_zero_point_change_to_the_top_eV": -0.01, "rev-vdW-DF2_prefactor_over_the_top_at_300_°C_per_s": "2.6e+12", "log10_rate_constant_per_s": {"rev-vdW-DF2": [10.4, 10.8, 11.0], "r²SCAN+rVV10": [10.2, 10.6, 10.9], "optB88-vdW": [10.5, 10.8, 11.1], "RPBE": [10.2, 10.6, 10.9], "range": [0.3, 0.2, 0.2], "range_without_RPBE": [0.3, 0.2, 0.2]}}, "backward": {"rev-vdW-DF2_zero_point_change_to_the_top_eV": -0.02, "rev-vdW-DF2_prefactor_over_the_top_at_300_°C_per_s": "5.9e+12", "log10_rate_constant_per_s": {"rev-vdW-DF2": [5.9, 7.1, 8.0], "r²SCAN+rVV10": [4.3, 5.8, 6.9], "optB88-vdW": [6.0, 7.2, 8.1], "RPBE": [6.6, 7.7, 8.5], "range": [2.3, 1.9, 1.6], "range_without_RPBE": [1.7, 1.4, 1.2]}}}, "in_rev-vdW-DF2": {"apart": {"SiC*": "C to 3 Rh; Si to 3 Rh", "C*": "C to 3 Rh", "Si*": "Si to 3 Rh"}, "along_the_path": {"before": {"eV_against_the_top_on_the_structures_mesh": -0.19, "parting_C1–Si2_Å": 1.93, "bonded": "C to 3 Rh; Si to 3 Rh"}, "top": {"eV_against_the_top_on_the_structures_mesh": 0.0, "parting_C1–Si2_Å": 2.26, "bonded": "C to 3 Rh; Si to 3 Rh"}, "after": {"eV_against_the_top_on_the_structures_mesh": -0.46, "parting_C1–Si2_Å": 3.14, "bonded": "C to 3 Rh; Si to 3 Rh"}}, "at_the_top": {"bonds_to_the_slab_Å": {"C1–Rh(s)": [1.91, 1.92, 1.97], "Si2–Rh(s)": [2.3, 2.34, 2.85]}, "own_bonds_Å": {"C1–Si2": 2.26}, "bader_charge_e": 0.27, "bader_charges_e": {"C1": -0.57, "Si2": 0.84}, "work_function_eV": {"clean": 5.43, "with_it": 5.38}, "d_band_centre_of_the_bonded_atoms_when_clean_eV": -1.77, "largest_move_of_a_slab_atom_Å": 0.13, "wavenumbers_cm-1": "146i 214 309 431 474 523", "structure_Å": "C1 0.00 0.00 1.13; Si2 0.78 -1.99 1.87; Rh(s) 1.44 -0.73 0.02; Rh(s) 0.01 1.63 0.12; Rh(s) -1.40 -0.79 0.10; Rh(s) 2.71 -3.09 0.08; Rh(s) -0.04 -3.15 0.06"}}, "run_times": ["a search for a fragment's poses with the learned potential PET-MAD (66 atoms): 150 s on 16 vCPUs (Intel Xeon).", "a search for a step's saddles with the learned potential PET-MAD (66 atoms): 931 s on 16 vCPUs (Intel Xeon).", "rev-vdW-DF2 search for a saddle and its ends in our DFT code, with the learned potential PET-MAD choosing the steps (66 atoms): 470 s on 16 vCPUs (AMD EPYC).", "rev-vdW-DF2 relaxation of a slab in our DFT code (64 atoms): 27 s on 16 vCPUs (AMD EPYC).", "rev-vdW-DF2 single point on a slab in our DFT code, with a search for lower electronic states, 3 runs (64 to 66 atoms): 21 to 254 s each on 16 vCPUs (AMD EPYC).", "r²SCAN+rVV10 single point on a slab in our DFT code, with a search for lower electronic states, 2 runs (64 to 66 atoms): 103 to 715 s each on 16 vCPUs (AMD EPYC, Intel Xeon).", "optB88-vdW single point on a slab in our DFT code, with a search for lower electronic states, 2 runs (64 to 66 atoms): 43 to 45 s each on 16 vCPUs (AMD EPYC).", "RPBE single point on a slab in our DFT code, with a search for lower electronic states, 2 runs (64 to 66 atoms): 26 to 67 s each on 16 vCPUs (AMD EPYC, Intel Xeon).", "searches for saddles and their ends with a learned potential, and not DFT (66 atoms): 9 s on one shared H100.", "rev-vdW-DF2 force constants of an adsorbate by finite differences in our DFT code (66 atoms): 176 s on 16 vCPUs (AMD EPYC)."]}